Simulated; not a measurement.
{"material": "amorphous Ta₆₀La₂₄Al₁₆ oxide", "family": "optical oxide films and glasses", "design": {"base": "Ta", "second": "La", "second_percent": 24, "third": "Al", "third_percent": 16, "fourth": null, "fourth_percent": 0}, "nominal_atomic_percent": {"Al": 5.16, "La": 7.74, "O": 67.74, "Ta": 19.35}, "method": "One cell of this glass, which learned potentials quenched from the melt and DFT then relaxed. One cell's values scatter about the glass's. Springs kept the hot anions from pairing. So fast a quench leaves more disorder than a real glass has, and the composition may really crystallise or unmix. VASP then calculated the cells in r²SCAN+rVV10 at one k-point, without spin. A cell counts as relaxed if no force is over 0.15 eV/Å. A learned potential proposes how the ions follow a strain or a field, and directions in which it slides are pinned. That can leave one cell's modulus a fifth too high. The moduli are Voigt's averages, an upper bound. Neighbours are counted within 1.32 times the cation's usual distance to its three nearest anions, and their means are over the cations. The mean bond length averages each kind of bond's median. The formation energy is from the elements' crystals and molecules, whose runs had their own cutoff and k-meshes, with no correction. The electrons' responses are plain r²SCAN's. The spectrum is of independent electrons on a finer mesh, with the empty bands raised by HSE06's shift. Tauc's line is fitted where α is 30,000 to 200,000 per cm, and no gap is given where it ends well below the cells' lowest transitions. The index is at 633 nm, from ε∞ in a finite field, with that spectrum's dispersion.", "check_against_measurements": {"summary": "Against measurements on dense films and bulk glasses of oxides and oxynitrides, this method's mean error, and its root-mean-square error in a change, were: density 1% low and 5% (45 cases); Young's modulus 18% low and 21% (29 cases); index 1% high and 3% (34 cases); dielectric constant κ 3% low and 37% (76 cases); Tauc gap 13% low and 23% (31 cases, and 1 with no value). Over amorphous materials of all sorts, they were 1% high and 2% for 50 bond lengths, and 1% high and 13% for 53 coordination numbers. No formation energy or thermal conductivity was compared.", "properties": {"density": {"bar": "met", "least_change_taken_as_resolved": "12%"}, "Young's modulus": {"bar": "missed, with an error in a change of 21% (23% among films), against a bar of 11% and 64% for predicting no change", "least_change_taken_as_resolved": "26%"}, "refractive index": {"bar": "missed, with an error in a change of 4.1% among films, against a bar of 3.5% and 19% for predicting no change", "least_change_taken_as_resolved": "7%"}, "dielectric constant κ": {"bar": "missed, with an error in a change of 37% (45% among films), against a bar of 15% and 90% for predicting no change", "least_change_taken_as_resolved": "57%"}, "Tauc gap": {"bar": "missed, with an error in a change of 23%, against a bar of 9% and 39% for predicting no change", "least_change_taken_as_resolved": "26%"}, "mean bond length": {"bar": "missed, with an error in a change of 2.7% among films, against a bar of 2% and 22% for predicting no change", "least_change_taken_as_resolved": "4%"}, "mean coordination number": {"bar": "missed, with an error in a change of 13% (15% among films), against a bar of 10% and 69% for predicting no change", "least_change_taken_as_resolved": "17%"}}}, "atoms_in_the_cell": {"Al": 5, "La": 8, "O": 67, "Ta": 19}, "density_g_per_cm3": 6.986, "youngs_modulus_gpa": 103.951, "mean_coordination": 6.281, "mean_bond_length_angstrom": 2.153, "formation_energy_ev_per_atom": -3.284, "bulk_modulus_gpa": 89.844, "shear_modulus_gpa": 39.762, "failures": [], "structure_from_the_learned_potential": {"cubic_cell_side_angstrom": 11.149, "positions_angstrom": {"Al": [[2.236, 5.312, 7.309], [4.911, 6.393, 8.207], [8.896, 2.291, 4.915], [7.394, 2.363, 7.66], [7.981, 0.195, 10.231]], "La": [[10.325, 6.576, 0.777], [7.0, 1.494, 1.963], [4.013, 7.451, 2.895], [0.671, 2.352, 1.668], [1.458, 0.304, 6.051], [2.448, 8.366, 9.601], [5.417, 4.191, 5.475], [7.783, 7.787, 5.218]], "O": [[4.816, 0.977, 1.269], [4.104, 10.051, 10.21], [5.531, 5.897, 1.814], [4.587, 4.437, 0.108], [5.143, 0.129, 3.722], [5.352, 9.145, 1.756], [7.453, 4.076, 6.818], [2.743, 5.565, 1.473], [10.232, 3.967, 0.722], [7.125, 10.596, 6.15], [5.817, 2.021, 6.926], [7.419, 0.704, 8.619], [10.87, 0.007, 1.764], [0.807, 9.788, 10.979], [4.167, 10.714, 6.244], [1.742, 10.376, 8.364], [6.102, 5.576, 9.392], [11.036, 8.603, 8.974], [7.343, 8.052, 3.014], [3.979, 5.395, 7.039], [7.002, 10.528, 0.255], [9.242, 8.601, 0.969], [1.422, 6.457, 4.202], [10.468, 6.848, 5.512], [0.6, 8.07, 2.296], [10.015, 0.904, 4.501], [7.711, 3.391, 9.042], [2.677, 8.578, 4.834], [4.186, 8.045, 7.717], [8.108, 5.656, 1.605], [2.97, 2.869, 2.089], [2.101, 1.198, 3.993], [9.679, 3.959, 5.024], [7.179, 3.653, 0.503], [1.44, 2.002, 7.633], [1.769, 3.375, 10.924], [2.648, 11.146, 1.836], [4.066, 5.24, 3.796], [10.596, 0.052, 7.444], [8.678, 1.587, 11.07], [7.315, 5.45, 4.381], [8.477, 5.432, 10.216], [10.316, 3.426, 9.164], [0.466, 1.172, 10.141], [9.318, 6.341, 7.817], [3.711, 6.377, 9.626], [8.71, 1.634, 6.655], [9.766, 8.886, 4.143], [10.17, 5.827, 3.151], [0.793, 10.031, 3.717], [2.881, 8.798, 1.138], [1.283, 6.795, 7.622], [8.689, 2.926, 3.006], [1.291, 4.458, 6.135], [0.787, 3.727, 3.426], [9.067, 9.004, 7.018], [5.372, 8.18, 4.996], [6.538, 6.52, 7.24], [5.387, 3.027, 2.87], [1.269, 6.413, 10.674], [6.839, 7.438, 0.145], [7.157, 1.758, 4.603], [0.521, 8.967, 6.178], [8.181, 10.643, 2.663], [9.246, 10.46, 9.374], [4.286, 2.114, 4.972], [2.06, 4.42, 8.815]], "Ta": [[10.725, 7.65, 7.377], [5.776, 0.76, 5.483], [0.509, 8.107, 4.43], [2.671, 5.148, 10.714], [4.241, 4.361, 2.114], [0.242, 4.907, 4.67], [4.273, 10.357, 0.825], [3.747, 1.454, 3.199], [4.069, 8.872, 6.041], [7.433, 8.819, 1.337], [8.68, 10.871, 7.402], [8.891, 3.454, 10.655], [8.587, 4.814, 3.204], [1.234, 9.756, 1.678], [7.741, 5.334, 8.224], [6.541, 5.509, 0.203], [0.139, 10.627, 9.255], [9.897, 10.611, 3.334], [0.921, 2.834, 9.167]]}}, "structure_relaxed_by_dft": {"cubic_cell_side_angstrom": 11.102, "positions_angstrom": {"Al": [[2.241, 5.318, 7.28], [4.916, 6.381, 8.17], [8.853, 2.285, 4.906], [7.33, 2.341, 7.64], [7.879, 0.166, 10.197]], "La": [[10.304, 6.577, 0.756], [6.958, 1.504, 1.997], [3.87, 7.404, 2.887], [0.664, 2.339, 1.666], [1.432, 0.311, 6.008], [2.467, 8.362, 9.569], [5.384, 4.142, 5.442], [7.735, 7.737, 5.243]], "O": [[4.794, 1.029, 1.242], [4.137, 10.037, 10.116], [5.494, 5.908, 1.822], [4.576, 4.437, 0.109], [5.162, 0.144, 3.666], [5.346, 9.058, 1.817], [7.415, 4.031, 6.791], [2.718, 5.531, 1.477], [10.181, 3.952, 0.743], [7.088, 10.517, 6.11], [5.76, 1.996, 6.905], [7.336, 0.685, 8.589], [10.864, 0.028, 1.744], [0.805, 9.761, 10.93], [4.165, 10.65, 6.191], [1.727, 10.335, 8.317], [6.086, 5.555, 9.35], [10.989, 8.565, 8.965], [7.389, 7.974, 3.018], [3.98, 5.391, 6.997], [6.818, 10.483, 0.248], [9.205, 8.599, 0.926], [1.45, 6.422, 4.194], [10.441, 6.806, 5.491], [0.708, 8.015, 2.28], [9.959, 0.891, 4.482], [7.647, 3.356, 9.029], [2.626, 8.558, 4.806], [4.213, 8.026, 7.713], [8.078, 5.658, 1.581], [2.956, 2.863, 2.066], [2.045, 1.196, 3.929], [9.635, 3.943, 5.02], [7.138, 3.641, 0.541], [1.416, 1.994, 7.588], [1.768, 3.351, 10.873], [2.735, 11.062, 1.85], [4.042, 5.227, 3.801], [10.526, 0.049, 7.42], [8.605, 1.542, 11.038], [7.277, 5.399, 4.356], [8.438, 5.393, 10.175], [10.247, 3.431, 9.132], [0.445, 1.178, 10.107], [9.307, 6.289, 7.779], [3.712, 6.351, 9.579], [8.651, 1.613, 6.641], [9.735, 8.836, 4.104], [10.141, 5.829, 3.137], [0.782, 10.002, 3.676], [2.93, 8.78, 1.046], [1.322, 6.806, 7.589], [8.685, 2.899, 2.989], [1.291, 4.438, 6.132], [0.779, 3.711, 3.419], [9.037, 8.941, 6.999], [5.323, 8.126, 4.949], [6.54, 6.508, 7.208], [5.341, 3.021, 2.911], [1.264, 6.404, 10.632], [6.804, 7.436, 0.128], [7.12, 1.774, 4.588], [0.502, 8.95, 6.151], [8.144, 10.568, 2.597], [9.167, 10.397, 9.354], [4.231, 2.055, 4.959], [2.059, 4.417, 8.779]], "Ta": [[10.686, 7.631, 7.353], [5.738, 0.739, 5.459], [0.516, 8.074, 4.399], [2.663, 5.129, 10.648], [4.225, 4.359, 2.112], [0.245, 4.895, 4.671], [4.389, 10.316, 0.777], [3.72, 1.439, 3.154], [4.034, 8.809, 6.022], [7.399, 8.792, 1.381], [8.618, 10.816, 7.384], [8.832, 3.419, 10.634], [8.565, 4.795, 3.174], [1.291, 9.735, 1.656], [7.726, 5.293, 8.195], [6.508, 5.52, 0.212], [0.12, 10.584, 9.222], [9.869, 10.562, 3.296], [0.902, 2.833, 9.125]]}}, "run_times": ["melt and quench on the learned potential PET-MAD-S 1.6 (with VASP's single points, to correct its pressure), 6 runs (99 to 100 atoms): 6,842 to 9,195 s each on 4 vCPUs (AMD EPYC).", "r²SCAN+rVV10 relaxation in VASP, 6 runs (99 to 100 atoms): 665 to 5,105 s each on 16 vCPUs (AMD EPYC).", "r²SCAN response to a field in VASP, 4 runs (99 to 100 atoms): 2,914 to 3,597 s each on 16 vCPUs (AMD EPYC).", "r²SCAN+rVV10 force constants in VASP, 4 runs (99 to 100 atoms): 870 to 1,198 s each on 16 vCPUs (AMD EPYC).", "r²SCAN+rVV10 elastic constants in VASP, 6 runs (99 to 100 atoms): 1,169 to 4,276 s each on 16 vCPUs (AMD EPYC, Intel Xeon).", "HSE06 levels in VASP, 4 runs (99 to 100 atoms): 320 to 437 s each on 16 vCPUs (AMD EPYC, Intel Xeon).", "r²SCAN optical spectrum in VASP, 4 runs (99 to 100 atoms): 879 to 1,413 s each on 16 vCPUs (AMD EPYC)."]}